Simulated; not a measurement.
{"formula": "TiSn2O4", "space_group": "P4_2/mbc", "property": "core-level binding energy in X-ray photoemission", "of": {"line": "O 1s"}, "method": {"name": "HSE06 without the valence electrons' spin–orbit coupling, with a core electron taken out of one atom in a supercell of 56 atoms, and the valence electrons relaxed (ΔSCF)", "program": "dft", "known_error": "In our tests without moments, this calculation in HSE06 missed 25 measured lines of B to Ti by 0.45 eV on average, mostly on the low side."}, "notes": ["The hole leaves the supercell charged. The DFT code adds 0.34 eV for its periodic images, with the electrons' permittivity of 6.4 to 6.7 that it gives in r²SCAN.", "Counted from the valence band's top, an energy tells as much of that top as of the atom's charge, and a spectrum that is counted from the Fermi level would lie higher.", "The sites of O are numbered as the structure lists them, and a value without a site is the mean over its atoms.", "The energies are the calculation's own, with no measured line to set their scale. In the supercell, the DFT code's search for a lower state of the electrons was off. Satellites, vibrations and surfaces are left out.", "The remaining notes are on the crystal's structure and ground state.", "The gap in r²SCAN is typically 20 to 30% too narrow, by our tests."], "structure": {"cell": {"a": 8.535, "c": 5.922}, "sites": [["Ti", "4d", 0, 0.5, 0.25], ["Sn", "8h", 0.148, 0.1633, 0], ["O", "8g", 0.3366, 0.8366, 0.25], ["O", "8h", 0.0979, 0.6191, 0]], "relaxed_in": "r²SCAN", "starting_structure": "a calculated one from the Materials Project"}, "values": {"binding_energy_from_the_valence_band_top_eV": 528.45, "binding_energy_from_the_valence_band_top_by_site_eV": {"O1": 528.36, "O2": 528.54}, "counted_from": "the valence band's top"}, "ground_state": {"method": "r²SCAN", "program": "dft", "energy_above_hull_meV_per_atom": 23, "magnetic_order": "none"}, "notes_on_the_results": {"notes": ["The same calculation in plain r²SCAN gives a mean of 529.39 eV. Part of that difference is the core's own, and alike in all of the element's crystals."]}, "run_times": {"this_property": ["HSE06 single point (28 atoms, 16 k-points): 36 s on 16 vCPUs (AMD EPYC).", "r²SCAN DFPT permittivity and Born charges with their ground state (28 atoms, 54 k-points, 54-point k-mesh for the density and further k-points of its own for the field's response): 76 s on 16 vCPUs (AMD EPYC).", "pydefect, image-charge correction: 2 s on 4 vCPUs (AMD EPYC).", "HSE06 ΔSCF core-level binding energy from a ground state and a spin-polarised core-hole run, 2 runs (56 atoms, 2×2×2 k-mesh): 13 to 14 min each on 32 vCPUs (AMD EPYC).", "r²SCAN single point (28 atoms, 16 k-points): 12 s on 4 vCPUs (AMD EPYC).", "r²SCAN ΔSCF core-level binding energy from a ground state and a spin-polarised core-hole run, 2 runs (56 atoms, 2×2×2 k-mesh): 39 to 41 s each on 16 vCPUs (AMD EPYC).", "Together these used 15 vCPU-hours."]}}